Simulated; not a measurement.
{"material": "CaNiN", "structure_type": "space group P4_2/mmc", "space_group": "P4_2/mmc (131)", "method": "Plane-wave PAW DFT, on a perfect, fully ordered crystal. r²SCAN, PBEsol and RPBE each relaxed it at 0 K within its space group, and searched its primitive cell for a lower electronic or magnetic state. Each keeps its own lattice. The main method is r²SCAN, whose lattice and moments any further method takes, with no such search. Spin–orbit coupling is left out unless it's named. Each film or square line is a flawless single crystal at 295 K, with the bulk's bands, and with walls that are assumed to scatter every electron diffusely. Grain boundaries, liners, surface states and confinement are left out, so the narrowest widths only show that model's limit. It's solved in the relaxation-time approximation, in which each state takes the transport time of the nearest patch of the Fermi surface in the bulk's full Boltzmann solution for scattering by phonons. A mean is over 192 evenly spread orientations, as for long grains in series.", "lab_check": "This model passed its lab check on elemental metals' films. With diffuse faces the main method differed from 16 measured rises in resistivity of thin single-crystal films, of 6 elemental metals and nearly all from one laboratory, by 39% on average (12 too low), where our limit for passing is 50%, and gave about half of the one magnet's. It differed from 12 less certain values by a factor of 1.5 on average. An earlier study of this model missed a stricter limit on more films. Lines are unchecked. No compound has a firm check.", "conventional_cell_by_method": {"r²SCAN": {"a_A": 3.528, "c_A": 7.0354}, "PBEsol": {"a_A": 3.5107, "c_A": 6.9679}, "RPBE": {"a_A": 3.5868, "c_A": 7.1829}}, "primitive_cell_in_r²SCAN": {"vectors_A": [[3.528, 0.0, 0.0], [0.0, 3.528, 0.0], [0.0, 0.0, 7.0354]], "fractional_sites": [["Ca", 0.0, 0.0, 0.25], ["Ca", 0.0, 0.0, 0.75], ["Ni", 0.5, 0.5, 0.0], ["Ni", 0.5, 0.5, 0.5], ["N", 0.0, 0.5, 0.0], ["N", 0.5, 0.0, 0.5]]}, "largest_difference_from_a_fuller_solution_on_the_Cartesian_axes_at_5_to_20_nm_percent": {"r²SCAN": 2.6, "PBEsol": 4.6, "RPBE": 3.4}, "widths_nm": [2, 3, 4, 5, 7, 10, 15, 20, 30, 50], "mean_resistivity_uohm_cm": {"r²SCAN": {"bulk": 38.7, "film": [369.0, 272.0, 220.0, 188.0, 150.0, 119.0, 94.0, 80.6, 66.7, 55.0], "line": [928.0, 632.0, 484.0, 395.0, 293.0, 216.0, 156.0, 126.0, 95.4, 71.3]}, "PBEsol": {"bulk": 32.0, "film": [264.0, 196.0, 161.0, 138.0, 111.0, 89.5, 71.6, 62.1, 52.1, 43.8], "line": [643.0, 441.0, 340.0, 279.0, 209.0, 156.0, 115.0, 93.6, 72.4, 55.4]}, "RPBE": {"bulk": 43.7, "film": [427.0, 314.0, 254.0, 216.0, 172.0, 136.0, 107.0, 91.6, 75.5, 62.2], "line": [1080.0, 735.0, 562.0, 458.0, 338.0, 249.0, 179.0, 144.0, 109.0, 80.8]}}, "least_and_most_of_the_orientations_tried_in_r²SCAN_uohm_cm": {"film": {"5 nm": [3.61, 627.0], "10 nm": [3.18, 393.0], "20 nm": [2.94, 258.0]}, "line": {"5 nm": [6.79, 1350.0], "10 nm": [4.77, 721.0], "20 nm": [3.72, 405.0]}}, "by_top_face_in_r²SCAN_uohm_cm": {"(001), with the current along [100]": {"film": {"5 nm": 3.61, "10 nm": 3.18, "20 nm": 2.94}, "line": {"5 nm": 6.79, "10 nm": 4.77, "20 nm": 3.73}}, "(001), with the current at right angles to [100]": {"film": {"5 nm": 3.61, "10 nm": 3.18, "20 nm": 2.94}, "line": {"5 nm": 6.79, "10 nm": 4.77, "20 nm": 3.72}}, "(100), with the current along [010]": {"film": {"5 nm": 5.92, "10 nm": 4.33, "20 nm": 3.49}, "line": {"5 nm": 6.8, "10 nm": 4.78, "20 nm": 3.73}}, "(100), with the current at right angles to [010]": {"film": {"5 nm": 475.0, "10 nm": 314.0, "20 nm": 222.0}, "line": {"5 nm": 1340.0, "10 nm": 714.0, "20 nm": 401.0}}, "(110), with the current along [1-10]": {"film": {"5 nm": 22.4, "10 nm": 12.8, "20 nm": 7.67}, "line": {"5 nm": 24.5, "10 nm": 13.6, "20 nm": 7.98}}, "(110), with the current at right angles to [1-10]": {"film": {"5 nm": 627.0, "10 nm": 393.0, "20 nm": 258.0}, "line": {"5 nm": 1350.0, "10 nm": 721.0, "20 nm": 405.0}}, "(101), with the current along [010]": {"film": {"5 nm": 5.59, "10 nm": 4.16, "20 nm": 3.42}, "line": {"5 nm": 6.92, "10 nm": 4.85, "20 nm": 3.78}}, "(101), with the current at right angles to [010]": {"film": {"5 nm": 371.0, "10 nm": 245.0, "20 nm": 173.0}, "line": {"5 nm": 1010.0, "10 nm": 539.0, "20 nm": 306.0}}, "(111), with the current along [1-10]": {"film": {"5 nm": 21.5, "10 nm": 12.3, "20 nm": 7.38}, "line": {"5 nm": 25.5, "10 nm": 14.1, "20 nm": 8.31}}, "(111), with the current at right angles to [1-10]": {"film": {"5 nm": 546.0, "10 nm": 337.0, "20 nm": 221.0}, "line": {"5 nm": 1160.0, "10 nm": 622.0, "20 nm": 351.0}}}, "mean_resistivity_of_a_10_nm_line": {"range_across_methods_as_percent_of_their_mean": 45.0, "over_copper's_in_the_same_functional": {"r²SCAN": 26.6, "PBEsol": 19.5, "RPBE": 28.6}}, "mean_resistivity_of_a_5_nm_line": {"range_across_methods_as_percent_of_their_mean": 47.0, "over_copper's_in_the_same_functional": {"r²SCAN": 27.2, "PBEsol": 19.5, "RPBE": 29.7}}, "run_times": ["r²SCAN relaxation of the crystal, with a search for lower electronic states, in the DFT code (6 atoms): 118 s on 32 vCPUs (AMD EPYC).", "PBEsol relaxation of the crystal, with a search for lower electronic states, in the DFT code (6 atoms): 50 s on 32 vCPUs (AMD EPYC 9755).", "RPBE relaxation of the crystal, with a search for lower electronic states, in the DFT code (6 atoms): 51 s on 32 vCPUs (Intel Xeon).", "r²SCAN phonons and phonon-limited resistivity, in the DFT code (6 atoms): 52 s on one H100.", "PBEsol phonons and phonon-limited resistivity, in the DFT code (6 atoms): 55 s on one H100.", "RPBE phonons and phonon-limited resistivity, in the DFT code (6 atoms): 60 s on one H100."]}